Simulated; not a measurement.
{"formula": "Ag2MgF8", "space_group": "P2_1/c", "property": "band gap", "method": {"name": "HSE06, without phonons or spin–orbit coupling, but for the values that name the coupling", "program": "dft", "known_error": "In our one test on a compound with trivalent Cu, Ag or Au, the mixed-valent AgO, HSE06's gap was a few tenths of an eV narrower than the measured one, though it often overstates other metals' gaps between d levels."}, "notes": ["If this gap lies between the filled and the empty d levels of Ag, excitations within that shell can absorb light far below it.", "HSE06's band edges were sought on its k-mesh, at points where the ground state's bands lie at or near their edges, and where its own levels pointed to a narrower gap. So a place that symmetry doesn't fix is usually taken from those bands, and is only rough.", "Coordinates of k are in the reciprocal axes of the conventional cell."], "structure": {"cell": {"a": 5.47, "b": 5.186, "c": 10.903, "beta": 108.99}, "sites": [["Ag", "4e", 0.3609, 0.2227, 0.3263], ["Mg", "2a", 0, 0, 0], ["F", "4e", 0.0601, 0.1381, 0.1795], ["F", "4e", 0.1585, 0.2013, 0.4425], ["F", "4e", 0.3334, 0.6908, 0.5306], ["F", "4e", 0.4389, 0.7305, 0.2871]], "relaxed_in": "r²SCAN", "starting_structure": "a guess, made by putting other elements into another crystal's structure, and relaxing or resizing it with learned potentials"}, "values": {"band_gap_eV": 3.19, "gap_type": "indirect, but nearly direct", "valence_top_at": "near k = (0.5, 0.43, 0)", "conduction_bottom_at": "zone-boundary point k = (0.5, 0, 0)", "least_direct_gap_eV": 3.21, "least_direct_gap_at": "near k = (0.5, 0.43, 0)", "band_gap_with_spin_orbit_eV": 3.17}, "ground_state": {"method": "r²SCAN", "program": "dft", "energy_above_hull_meV_per_atom": 0, "band_gap_eV": 1.59, "magnetic_order": "none"}, "notes_on_the_results": {"notes": ["The gap with spin–orbit coupling is HSE06's, less the 0.02 eV that the coupling takes from the gap in r²SCAN on this structure.", "In hindsight, the test on AgO probably shows no error of HSE06's."]}, "run_times": {"this_property": ["HSE06 single point with band energies (22 atoms, 36 k-points, bands at 8 k-points): 47 s on 16 vCPUs (AMD EPYC).", "r²SCAN+SOC single point with band energies (22 atoms, 36 k-points, with a search for the band edges over many further k-points): 16 s on 16 vCPUs (AMD EPYC).", "Together these used 17 vCPU-minutes.", "Of these, the runs added for a study of the band edges with spin–orbit coupling (methods run: r²SCAN+SOC) used 4.3 vCPU-minutes.", "A calculation may also rest on runs that weren't added for it."]}}